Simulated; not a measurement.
{"formula": "YPuTe2", "space_group": "R-3m", "property": "relaxed structure and formation energy", "method": {"name": "r²SCAN+rVV10", "program": "dft", "known_error": "On compounds of Pa to Cm in our tests, with or without rVV10, it missed over 50 measured formation enthalpies by 0.07 to 0.08 eV per atom and 147 volumes by 2.2% on average."}, "notes": ["A learned potential took the relaxation's first steps, and DFT finished it. No distortion of lower symmetry was looked for, except any that an order of spins or orbitals brings, so the crystal may be unstable against one.", "The values with spin–orbit coupling rest on a further run, with no atom moved and the spins started along c. All the others leave it out. With Pa to Cm we haven't tested the coupling's effect on the formation energy against measurement, and it can differ much between functionals and between programs.", "The hull is built from a list of measured and predicted phases of these elements, in the same method. Most of those were relaxed by a learned potential and then loosely by DFT, which in a few left the potential's cell as it was.", "In our tests the cohesive energies of 22 transition metals missed by 0.4 eV per atom on average, and a compound carries its elements' errors in proportion.", "In our tests the cohesive energies of Th to Cm missed by up to 1 eV per atom.", "The density takes Pu's mass number as 244.", "The states at the Fermi level are averaged over about 0.1 eV.", "Our list of phases has no other structure of this formula, so none was compared.", "A partly filled 5f shell has several states in r²SCAN, and a calculation can end in one that is up to 0.1 eV per atom above the lowest, with another gap and another ranking of the magnetic orders. In our tests, r²SCAN's volumes for metals with moments on plutonium ran from 6% too small to 10% too large.", "The moments on plutonium are the spins alone, without the orbital moment, which opposes the spin and is usually as large or larger. The real moments on plutonium, and their order, may be quite different, and in many such metals they vanish. With five 5f electrons plutonium's real moment is about 1 μB at most, and with six it is zero, so a larger spin here doesn't mean a larger real moment.", "Plutonium has no stable isotope, so this crystal is radioactive.", "DFT can miss strong correlation in the 5f bands of plutonium, so the real states at the Fermi level may be quite different.", "r²SCAN+rVV10 can give a metal moments that are too large, or that the real one lacks, and can choose the wrong order."], "caution": "Some of these results are doubtful; see the notes after them.", "values": {"formation_energy_eV_per_atom": -1.532, "energy_above_hull_meV_per_atom": 0, "cohesive_energy_eV_per_atom": 4.8, "band_gap_eV": 0.0, "states_at_fermi_level_per_eV_per_atom": 0.64, "unenhanced_sommerfeld_coefficient_mJ_per_K2_per_mol_of_atoms": 1.5, "density_g_per_cm3": 8.12, "volume_Å3_per_atom": 30.06, "magnetic_order": "ferromagnetic", "kind_of_order_is_decided_in_this_method": true, "net_moment_μB_per_formula_unit": 5.85, "formation_energy_with_spin_orbit_eV_per_atom": -1.477, "band_gap_with_spin_orbit_eV": 0.0, "states_at_fermi_level_with_spin_orbit_per_eV_per_atom": 0.88, "dimensions_of_bonding": 3, "is_polar": false, "nearest_neighbours_Å": {"Y–Te": 3.08, "Pu–Te": 3.14}, "neighbours": {"Y": "6 Te at 3.08 Å [YTe₆ octahedron]", "Pu": "6 Te at 3.14 Å [PuTe₆ octahedron]", "Te": "3 Y at 3.08 Å and 3 Pu at 3.14 Å"}, "lowest_mixture_of_other_formulas": [{"formula": "PuTe", "space_group": "Fm-3m", "share_of_atoms": 0.5, "formation_energy_eV_per_atom": -1.446, "structure_is_from": "the Materials Project"}, {"formula": "YTe", "space_group": "P6_3/mmc", "share_of_atoms": 0.5, "formation_energy_eV_per_atom": -1.578, "structure_is_by_analogy": true}], "energy_above_that_mixture_meV_per_atom": -21}, "structure": {"cell": {"a": 4.371, "c": 21.804}, "sites": [["Y", "3a", 0, 0, 0], ["Pu", "3b", 0, 0, 0.5], ["Te", "6c", 0, 0, 0.2526]], "relaxed_in": "r²SCAN+rVV10", "before_relaxation": {"source": "a calculated one from the Alexandria database", "space_group": "R-3m", "cell": {"a": 4.376, "c": 21.764}, "sites": [["Y", "3a", 0, 0, 0], ["Pu", "3b", 0, 0, 0.5], ["Te", "6c", 0, 0, 0.2515]]}}, "notes_on_the_results": {"notes": ["Through its 6 Te, Y shares edges with 6 Y and 6 Pu, and corners with 6 Pu. Through its 6 Te, Pu shares edges with 6 Y and 6 Pu, and corners with 6 Y.", "The formation energy is relative to hcp Y (ferromagnetic in r²SCAN+rVV10, unlike the real metal; the moments lower that metal by about 40 meV per Y atom), distorted δ-Pu (not its usual form, antiferromagnetic in r²SCAN+rVV10, unlike the real metal) and trigonal Te.", "The YTe in the mixture lies 35 meV per atom below a measured form, which is in space group Fm-3m (COD 9008769).", "Spin–orbit coupling's change in the states at the Fermi level is so large that it may come from a sharp peak in the density of states, and is then unreliable."]}, "run_times": {"relaxation_and_ground_state": ["The learned potential PET-OMat, first guess at the structure, which DFT may not use (4 atoms): 14 s on 4 vCPUs (AMD EPYC).", "r²SCAN+rVV10 single point, 6 runs (spin-polarised): from 46 s to 74 s (both of those: 4 atoms, 108 k-points, light settings) on 4 vCPUs (Intel Xeon), summing to 6.1 min.", "r²SCAN+rVV10 single point, 6 runs (spin-polarised): from 15 s (8 atoms, 54 k-points, light settings) to 6.8 min (8 atoms, 384 k-points) on 16 vCPUs, summing to 9.2 min.", "r²SCAN+rVV10 relaxation, 3 runs (spin-polarised): from 71 s (4 atoms, 2,025 k-points, 5 steps) to 1.9 min (8 atoms, 144 k-points, 4 steps) on 16 vCPUs, summing to 4.2 min.", "r²SCAN+rVV10 relaxation (8 atoms, 384 k-points, spin-polarised, 4 steps): 4.6 min on 32 vCPUs (Intel Xeon).", "r²SCAN+rVV10 relaxation, with its SCF unconverged (8 atoms, 384 k-points, spin-polarised): 2.9 min on 16 vCPUs (AMD EPYC).", "r²SCAN+rVV10 single point with band energies (4 atoms, 2,025 k-points, bands at 180 k-points, spin-polarised): 35 s on 16 vCPUs (AMD EPYC).", "r²SCAN+rVV10 single point with density of states (4 atoms, 1,323 k-points, spin-polarised): 40 s on 16 vCPUs (Intel Xeon).", "r²SCAN+rVV10+SOC single point with density of states (4 atoms, 1,323 k-points): 3.8 min on 16 vCPUs (Intel Xeon).", "Together these used 8.6 vCPU-hours."]}}